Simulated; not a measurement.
{"formula": "Gd2OS2", "space_group": "P2_1/c", "property": "orbital make-up of the electronic states", "method": {"name": "r²SCAN, with Löwdin's projections of the states", "program": "our DFT code", "known_error": "In our tests on 61 crystals, our DFT code and VASP agreed within 0.05 eV on a centre and 1 point on a share nine times in ten, but another choice of orbitals often changes a share by 10 to 60% of itself, and typically moves a centre by 0.1 eV, or by 0.3 for an early metal's d and 0.7 for a metal's p."}, "notes": ["Our DFT code projects the states on free atoms' orbitals, made orthogonal by Löwdin's method, and our own script averages over energy, so counts and shares are approximate.", "A shell's centre is the mean energy of the middle 80% of its filled states, over all its element's atoms, and its marks are the means around their 10% and 90% points. Its count includes its share of the bonds, so a formally empty shell has one too.", "What a shell has below the lowest energy that is counted, as in the 2s bands of N, O and F, is left out, so its count can be short.", "r²SCAN puts Gd's filled 4f states about 3 eV too high, and its empty ones too low.", "Energies are from the valence-band top, and states are counted down to −12 eV. A shell may have gaps between its marks, so its centre is a mean and needn't be a level. Weight in a distant band can pull a mark far out, and the centre too.", "The shares of the highest filled and the lowest empty state are means over any states that are degenerate with them. Those within 0.3 eV can differ, since a flatter band nearby can outweigh that state.", "The rest of the states lies in shells that aren't named, such as most elements' outer s, or in no orbital, as between the atoms. Most metals' empty p shells aren't projected on, so their neighbours' counts and shares take in part of that weight.", "The d shell of Gd is wide enough to take in part of the neighbours' states, so its weight in the filled states can be too high.", "These states are calculated without spin–orbit coupling, which would split Gd 4f.", "The remaining notes are on the crystal's structure and ground state.", "The gap in r²SCAN is typically 20 to 30% too narrow, by our tests.", "r²SCAN can choose the wrong magnetic order, or give one to a crystal that really has none."], "caution": "The crystal's structure or ground state is in some doubt; see the notes after the results.", "values": {"filled_shells": {"Gd 5d": {"electrons_per_atom": 1.6, "centre_eV": -3.13, "lower_mark_eV": -9.6, "upper_mark_eV": -1.0}, "Gd 4f": {"electrons_per_atom": 7.1, "centre_eV": -3.8, "lower_mark_eV": -4.0, "upper_mark_eV": -3.3}, "O 2p": {"electrons_per_atom": 4.8, "centre_eV": -3.01, "lower_mark_eV": -4.2, "upper_mark_eV": -1.4}, "S 3p": {"electrons_per_atom": 4.7, "centre_eV": -1.7, "lower_mark_eV": -3.3, "upper_mark_eV": -0.5}}, "shares_within_0.3_eV_of_the_valence_band_top_percent": {"S 3p": 83, "Gd 5d": 6, "O 2p": 5, "Gd 4f": 2, "the rest": 2}, "shares_within_0.3_eV_of_the_conduction_band_bottom_percent": {"Gd 5d": 49, "Gd 4f": 41, "S 3p": 3, "O 2p": 1, "the rest": 6}, "shares_of_the_highest_filled_state_percent": {"S 3p": 84, "O 2p": 6, "Gd 5d": 6, "Gd 4f": 2, "the rest": 2}, "shares_of_the_lowest_empty_state_percent": {"Gd 5d": 63, "Gd 4f": 25, "S 3p": 5, "O 2p": 2, "the rest": 6}}, "structure": {"cell": {"a": 8.356, "b": 6.999, "c": 6.928, "beta": 99.21}, "sites": [["Gd", "4e", 0.0777, 0.1406, 0.3178], ["Gd", "4e", 0.3619, 0.5545, 0.2492], ["O", "4e", 0.117, 0.0871, 0.6492], ["S", "4e", 0.1784, 0.6384, 0.5704], ["S", "4e", 0.4227, 0.2237, 0.47]], "relaxed_in": "r²SCAN", "starting_structure": "a measured one from the Crystallography Open Database"}, "ground_state": {"method": "r²SCAN", "program": "our DFT code", "energy_above_hull_meV_per_atom": 4, "magnetic_order": "antiferromagnetic", "kind_of_order_is_decided_in_this_method": false}, "notes_on_the_results": {"notes": ["The remaining notes are on the crystal's structure and ground state.", "The magnetic order is undecided, since the lowest states are too close to rank with confidence."]}, "run_times": {"this_property": ["Our DFT code, r²SCAN single point with density of states (40 atoms, 48 k-points, 256-point k-mesh for the density of states, spin-polarised): 8.2 min on 16 vCPUs (AMD EPYC)."]}}